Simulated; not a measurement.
{"step": "TiHBr3* → TiBr3* + H*", "face": "γ-TiAl(110)", "about": "Part of a network of reactions for the thermal atomic layer deposition of TiAl on itself. The slab was cut from the crystal at rev-vdW-DF2's lattice (a = 2.808, c = 4.064 Å), and is 8.4 Å thick, with its lowest 57% of atoms held and Al outermost. Its indices are those of the usual four-atom cell, whose a is √2 times that one. In rev-vdW-DF2 it had the lowest surface energy, by only 1 to 3%, of 8 endings of 5 low-index faces that aren't polar, each in its smallest cell, at chemical potentials midway between those of the film's equilibria with its two neighbouring solids. In rev-vdW-DF2's tests of this slab with Cl, CO and an adatom, a finer k-mesh than the energies' moved an energy of adsorption by up to 0.02 eV (1.3%), a wider cell (where the site was the same) by 0.02 eV (1.4%), and more held layers by 0.09 eV (6.0%), where the percentages are of those energies' mean size. The film is taken to be this form of the crystal, though it may grow in another, or be amorphous. The clean slab has no moment in rev-vdW-DF2, but r²SCAN+rVV10 has a magnetic state that is 5 meV an atom lower, which isn't used.", "method": "Plane-wave PAW DFT in our DFT code. rev-vdW-DF2 made the structures and vibrations, from starts that learned potentials proposed, and r²SCAN+rVV10, optB88-vdW and RPBE are single points on those structures. optB88-vdW is close kin to rev-vdW-DF2, so their agreement shows little, and RPBE has no dispersion, so it binds large fragments too weakly. A star marks what is adsorbed. Each fragment is alone in its cell on a clean face, where a film that grows is crowded and rough. Energies are electronic, with no zero-point energy unless they say so. The slab is Al48Ti36, with its lowest 48 atoms held, in a cell of 1.37 nm² by 25 Å, with a dipole correction. Its k-mesh is 2×2 shifted for structures and 3×3 for energies, which are extrapolated from a Gaussian smearing of 0.2 eV. Each energy had a search for lower electronic states. rev-vdW-DF2's also tested for a magnet, and the other methods have spin only where it found one. Wavenumbers are with the slab held still, so by the reduced mass the stretch of a bond to one of its atoms is too low, by up to about half where that atom is much the lighter. Reactants and products are each at their lowest found, and apart, from runs that aren't among those timed here. Atoms count as bonded within 1.22 times the sum of their covalent radii plus 0.1 Å, and hollows of different stacking aren't told apart.", "search": "The learned potential PET-MAD began 18 scans and 40 guesses with the bonds half made, and refined the lowest, which it also tried at 24 other places. Another learned potential climbed from 32 copies of the lowest tops. DFT tried 2 of the lowest paths, and a lower one may exist. Moves between sites and conformers are taken to be faster than the step. One calculator jumped between all these structures, which is the likely cause of any warning on its trajectory's energy.", "known_errors": ["Against 15 barriers of small molecules on Ru, Rh, Ir and NiAl, derived from measurements (three are those of functionals that match molecular beams, one of them RPBE), the mean absolute error was 0.41 eV (46% of the mean size) in rev-vdW-DF2, 0.50 (55%) in r²SCAN+rVV10, 0.35 (39%) in optB88-vdW and 0.16 (18%) in RPBE. On average rev-vdW-DF2 put the 7 from the gas 0.56 eV (77%) too low, the 5 splittings on the surface 0.29 eV (31%) too low and the 3 recombinations 0.28 eV (22%) too high. In rev-vdW-DF2, 29 differences between them of over 0.2 eV (0.87 on average) were 58% off, and 86% had the right sign. So rev-vdW-DF2 missed our pass mark (0.2 eV and 25%, with differences under 50% off and 85% right in sign). RPBE met it. Trends between faces are barely tested. No measured case had a halogen, a precursor or a large ligand, or was on Mo or a silicide.", "In all 26 whole reactions that were checked against tabulated enthalpies (of metal halides, carbonyls and RuO₄), all four methods put the way from the gaseous precursor to the film too far uphill, by a mean 1.6 to 1.9 eV a molecule (47% to 57% of the mean size). Their spread doesn't show this error, and how it's shared among the steps is unknown.", "A random 162 steps were searched again on PET-MAD alone, about three times as hard and from another seed. In rev-vdW-DF2 its top was over 0.1 eV lower (about 14% of a typical barrier) in 24, and that much higher in 11. Only 10 of the lower ones were converged saddles that lead to the products, and those were at most 0.5 eV lower.", "As a test of the program alone, VASP made r²SCAN+rVV10 single points on the same structures for 1099 steps of smaller fragments without spin. Its barriers differed from our DFT code's by a mean 0.004 eV (0.6% of their mean size), and by at most 0.03."], "outcome": "The top is a saddle that was converged on DFT's forces, with a negative curvature along its mode. DFT relaxations from its two sides gave the structures before and after it. Those could stop at 0.05 eV/Å, so either may be a shelf and no true minimum.", "top_above_the_reactants_eV": {"rev-vdW-DF2": 0.45, "r²SCAN+rVV10": 0.51, "optB88-vdW": 0.46, "RPBE": 0.4, "range": "0.11 eV, 24% of their mean size (0.06 eV without RPBE)"}, "reaction_energy_eV": {"rev-vdW-DF2": -0.05, "r²SCAN+rVV10": -0.03, "optB88-vdW": -0.01, "RPBE": -0.05, "range": "0.04 eV, of values near zero (0.04 eV without RPBE)", "signs": "too near zero to tell"}, "rates": {"about": "By transition-state theory, at kT/h over the highest in free energy of the top and the two sides, with no tunnelling, diffusion or count of equivalent paths. Where two fragments meet, a constant is per site, and is to be multiplied by both coverages. The adsorbate's atoms vibrate harmonically on a rigid slab, with imaginary modes and those under 50 cm⁻¹ raised to that, which understates the entropy of what is loosely bound.", "°C": [200, 300, 400], "forward": {"rev-vdW-DF2_zero_point_change_to_the_top_eV": -0.03, "rev-vdW-DF2_prefactor_over_the_top_at_300_°C_per_s": "1.1e+13", "log10_rate_constant_per_s": {"rev-vdW-DF2": [8.6, 9.4, 9.9], "r²SCAN+rVV10": [7.9, 8.8, 9.4], "optB88-vdW": [8.4, 9.2, 9.8], "RPBE": [9.1, 9.8, 10.3], "range": [1.2, 1.0, 0.9], "range_without_RPBE": [0.7, 0.6, 0.5]}}, "backward": {"rev-vdW-DF2_zero_point_change_to_the_top_eV": 0.0, "rev-vdW-DF2_prefactor_over_the_top_at_300_°C_per_s": "4.3e+12", "log10_rate_constant_per_s": {"rev-vdW-DF2": [7.4, 8.3, 9.0], "r²SCAN+rVV10": [6.9, 7.9, 8.6], "optB88-vdW": [7.6, 8.5, 9.1], "RPBE": [7.8, 8.7, 9.3], "range": [0.9, 0.8, 0.7], "range_without_RPBE": [0.7, 0.6, 0.5]}}}, "in_rev-vdW-DF2": {"apart": {"TiHBr3*": "Ti to 4 Al and 1 Ti; Br to 1 Al (×3); H to 1 Al", "TiBr3*": "Ti to 4 Al and 1 Ti; Br to 1 Al (×3)", "H*": "H to 1 Al and 2 Ti"}, "along_the_path": {"before": {"eV_against_the_top_on_the_structures_mesh": -0.28, "parting_Ti1–H5_Å": 2.03, "bonded": "Ti to 4 Al and 1 Ti; Br to 1 Al (×3); H to 1 Al and 2 Ti"}, "top": {"eV_against_the_top_on_the_structures_mesh": 0.0, "parting_Ti1–H5_Å": 2.99, "bonded": "Ti to 2 Al and 2 Ti; Br to 1 Al (×3); H to 1 Al and 2 Ti"}, "after": {"eV_against_the_top_on_the_structures_mesh": -0.51, "parting_Ti1–H5_Å": 4.37, "bonded": "Ti to 4 Al and 1 Ti; Br to 1 Al (×3); H to 1 Al and 2 Ti"}}, "at_the_top": {"bonds_to_the_slab_Å": {"Ti1–Al(s)": [2.62, 2.83], "Ti1–Ti(s)": [3.01, 3.28], "Br2–Al(s)": [2.62], "Br3–Al(s)": [2.63], "Br4–Al(s)": [2.71], "H5–Ti(s)": [1.88, 1.89], "H5–Al(s)": [1.9]}, "own_bonds_Å": {"Ti1–Br2": 2.52, "Ti1–Br3": 2.54, "Ti1–Br4": 2.59}, "bader_charge_e": -1.69, "bader_charges_e": {"Ti1": 1.18, "Br2": -0.69, "Br3": -0.69, "Br4": -0.69, "H5": -0.82}, "work_function_eV": {"clean": 4.29, "with_it": 4.64}, "d_band_centre_of_the_bonded_atoms_when_clean_eV": 1.13, "moment_of_the_cell_μB": 0.41, "largest_move_of_a_slab_atom_Å": 0.25, "wavenumbers_cm-1": "23i 30 37 45 62 76 88 100 117 187 215 252 580 1125 1255", "structure_Å": "Ti1 0.00 0.00 1.56; Br2 -2.23 0.23 2.71; Br3 1.09 -2.01 2.66; Br4 1.14 2.09 2.59; H5 -0.01 -2.53 -0.03; Ti(s) -0.27 -1.10 -1.23; Ti(s) -0.29 1.63 -1.28; Al(s) 1.97 0.31 -0.15; Al(s) -2.41 0.26 0.10; Al(s) 1.88 -2.45 0.19; Al(s) 1.73 3.05 0.12; Ti(s) -0.20 -3.90 -1.32"}}, "doubts": ["Some of these results are doubtful; see the notes after them."], "notes_on_the_results": {"doubts": ["TiBr3* has a moment, but r²SCAN+rVV10 would make the whole slab a magnet. So that method ran without spin, and its energy includes rev-vdW-DF2's change with spin, of -0.00 eV.", "TiBr3* has a moment in RPBE that differs from rev-vdW-DF2's by over 2 μB, so that energy may include the slab's own magnetism.", "The top has a moment, but r²SCAN+rVV10 would make the whole slab a magnet. So that method ran without spin, and its energy includes rev-vdW-DF2's change with spin, of -0.01 eV.", "The top has a moment in RPBE that differs from rev-vdW-DF2's by over 2 μB, so that energy may include the slab's own magnetism."]}, "run_times": ["a search for a fragment's poses with the learned potential PET-MAD (89 atoms): 621 s on 16 vCPUs (Intel Xeon).", "a search for a step's saddles with the learned potential PET-MAD (89 atoms): 648 s on 16 vCPUs (AMD EPYC).", "rev-vdW-DF2 search for a saddle and its ends in our DFT code, with the learned potential PET-MAD choosing the steps (89 atoms): 2,393 s on 16 vCPUs (AMD EPYC).", "rev-vdW-DF2 relaxation of a slab in our DFT code (84 atoms): 24 s on 16 vCPUs (AMD EPYC).", "rev-vdW-DF2 single point on a slab in our DFT code, with a search for lower electronic states, 4 runs (84 to 89 atoms): 22 to 708 s each on 16 vCPUs (AMD EPYC, Intel Xeon).", "r²SCAN+rVV10 single point on a slab in our DFT code, with a search for lower electronic states, 2 runs (84 to 89 atoms): 85 to 117 s each on 16 vCPUs (AMD EPYC).", "optB88-vdW single point on a slab in our DFT code, with a search for lower electronic states, 2 runs (84 to 89 atoms): 35 to 224 s each on 16 vCPUs (AMD EPYC).", "RPBE single point on a slab in our DFT code, with a search for lower electronic states, 2 runs (84 to 89 atoms): 26 to 543 s each on 16 vCPUs (AMD EPYC, Intel Xeon).", "searches for saddles and their ends with a learned potential, and not DFT (89 atoms): 20 s on one shared H100.", "rev-vdW-DF2 force constants of an adsorbate by finite differences in our DFT code (89 atoms): 953 s on 16 vCPUs (Intel Xeon)."]}